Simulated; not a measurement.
{"formula": "Sr2(C2HO4)2(C2O4)·2H2O", "space_group": "P2_1/c", "property": "refractive index and optical absorption", "method": {"name": "r²SCAN+rVV10 by independent particles, moved to HSE06's gap, without excitons, local fields, phonons or spin–orbit coupling", "program": "dft", "known_error": "In our tests on 54 crystals with direct gaps over 1.2 eV, it missed the refractive index measured below the gap by 3% on average, while Abbe numbers were about a quarter too high, and absorption near the edge was often only half the measured."}, "notes": ["Local fields, which are strong in a molecule or a molecular ion, would lower the index most along its bonds, and can halve the birefringence, though they hardly changed a carbonate's.", "Coordinates of k are in the reciprocal axes of the conventional cell.", "The remaining notes are on the crystal's structure and ground state.", "The gap in r²SCAN+rVV10 is typically 20 to 30% too narrow, by our tests."], "caution": "Some of these results are doubtful; see the notes after them.", "values": {"refractive_index_at_long_wavelengths": 1.6, "electronic_permittivity": 2.56, "refractive_index_at_589_nm": 1.61, "refractive_index_at_589_nm_by_polarisation": {"nearly perpendicular to the ab plane": 1.56, "at 9° from a": 1.62, "along b": 1.66}, "birefringence_at_long_wavelengths": 0.097, "birefringence_at_589_nm": 0.105, "abbe_number": 54, "onset_of_direct_absorption_at_1_per_μm_eV": 5.24, "onset_above_band_gap_eV": 0.69, "onset_of_direct_absorption_at_10_per_μm_eV": 6.25, "direct_absorption_at_589_nm_per_μm": 0, "efficiency_of_an_ideal_solar_cell_0.5_μm_thick_by_direct_absorption_percent": 0.0}, "structure": {"cell": {"a": 5.711, "b": 16.817, "c": 7.912, "beta": 127.99}, "sites": [["Sr", "4e", 0.1476, 0.0818, 0.3795], ["H", "4e", 0.1712, 0.6037, 0.8697], ["H", "4e", 0.2438, 0.5695, 0.7167], ["H", "4e", 0.3508, 0.7463, 0.3559], ["C", "4e", 0.0599, 0.2381, 0.633], ["C", "4e", 0.3192, 0.2212, 0.1531], ["C", "4e", 0.4905, 0.518, 0.5859], ["O", "4e", 0.01, 0.1671, 0.5785], ["O", "4e", 0.0754, 0.7182, 0.3232], ["O", "4e", 0.2565, 0.5554, 0.5166], ["O", "4e", 0.2846, 0.5635, 0.8575], ["O", "4e", 0.2925, 0.0073, 0.7209], ["O", "4e", 0.3733, 0.1508, 0.1956], ["O", "4e", 0.4661, 0.2291, 0.6219]], "relaxed_in": "r²SCAN+rVV10", "starting_structure": "a measured one, of the deuterated compound, from the Crystallography Open Database"}, "ground_state": {"method": "r²SCAN+rVV10", "program": "dft", "energy_above_hull_meV_per_atom": 53, "magnetic_order": "none"}, "notes_on_the_results": {"notes": ["Every transition is moved up by 1.34 eV, which makes the least direct gap 4.71 eV, as in HSE06. The band gap in HSE06 is 4.56 eV, and without phonons nothing is absorbed between the two.", "The transition across r²SCAN+rVV10's least direct gap, at a point near k = (0.02, 0.07, 0.24), is forbidden or nearly so: its Kane energy 2|p|²/m is under 0.01 eV. The first transition at that point whose mean Kane energy is 1 eV or more lies 2.23 eV higher.", "Direct absorption that is under 1 per μm, but can still matter in a thick piece, begins at the least direct gap of 4.71 eV.", "Some polarisation reaches 1 per μm at 4.95 eV, but from 4.97 to 5.13 eV none does, and only at 5.80 eV do they all. The first polarisation lies along b and the last at 16° from a, 90° apart. In between, the strongest absorption falls back to 0.69 per μm, at 5.06 eV.", "Up to 12 eV, the mean ε₂, smoothed by 0.1 eV, has peaks of 2.1 at 6.9 eV, 1.3 at 7.7 eV, 2.8 at 9.5 eV and 2.2 at 10.2 eV.", "A weaker band lies below the main absorption, and the onset at 1 per μm may be either's.", "The onsets share the error of HSE06's gap. In our tests on crystals other than halides to which it gave 4 to 6 eV, HSE06 missed 14 measured band gaps by 0.4 eV on average, nearly always too narrow, and 28 edges of absorption by as much, either way."]}, "run_times": {"this_property": ["HSE06 single point with band energies (56 atoms, 10 k-points, bands at 8 k-points): 44 s on 16 vCPUs (AMD EPYC).", "r²SCAN+rVV10 single point with independent-particle optics (56 atoms, 30 k-points, 295 bands, k·p interpolation between the k-points): 57 s on 16 vCPUs (AMD EPYC).", "r²SCAN+rVV10 single point with independent-particle optics (56 atoms, 30 k-points, 1 k-point for the optics, 100 empty bands): 37 s on 16 vCPUs (AMD EPYC).", "Together these used 37 vCPU-minutes."]}}